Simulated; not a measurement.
{"formula": "Ti2CrMn5B2", "space_group": "P4/mbm", "property": "magnetocrystalline anisotropy and orbital moments", "method": {"name": "r²SCAN with spin–orbit coupling, in the projected form, by second variation, summed by tetrahedra, without the spins' canting", "program": "dft", "known_error": "On 20 ferromagnetic metals in our tests, given their measured structures and orders, it had the measured easy direction for 16 and the anisotropy constant within a factor of two for 10, but another order can reverse its sign. r²SCAN has no unique form for spins that can tilt. On 60 random magnets with small cells, in the DFT code but with smearing, older PAW data and coarser k-meshes, the spin–orbit part in its multicollinear form, which we trust less, differed from the projected form's by a median of 21%, and had the other sign for 6."}, "notes": ["The anisotropy field is 2K/M, the magnetic hardness is √(K/μ₀M²), and the bound on the energy product is for a coercivity as large as that field.", "The anisotropy is for 0 K, and includes the dipolar energy. We haven't tested the orbital moments against measurements.", "The remaining notes are on the crystal's structure and ground state.", "r²SCAN puts the magnetic metals Cr, Fe and Co too low in energy beside many of their compounds, so one that has been made can seem unstable, most of all where that element is among its competing phases.", "r²SCAN can give a metal moments that are too large, or that the real one lacks, and can choose the wrong order."], "values": {"anisotropy_constant_MJ_per_m3": 0.73, "anisotropy_energy_meV_per_magnetic_atom": 0.086, "easy_axis": "c", "direction_is_clear_of_the_k_point_error": true, "anisotropy_field_T": 2.9, "magnetic_hardness_parameter": 1.5, "bound_on_the_energy_product_kJ_per_m3": 81, "spin_magnetisation_T": 0.64, "orbital_moments_μB": {"spins along c": {"Ti": -0.01, "Cr": -0.014, "Mn1": 0.024, "Mn2": 0.019}, "spins along a": {"Ti": -0.009, "Cr": -0.011, "Mn1": 0.015, "Mn2": 0.013}}}, "structure": {"cell": {"a": 8.684, "c": 3.005}, "sites": [["Ti", "4g", 0.1681, 0.6681, 0], ["Cr", "2a", 0, 0, 0], ["Mn", "2c", 0, 0.5, 0.5], ["Mn", "8j", 0.0692, 0.2134, 0.5], ["B", "4g", 0.3772, 0.8772, 0]], "relaxed_in": "r²SCAN", "starting_structure": "a calculated one from the Alexandria database"}, "ground_state": {"method": "r²SCAN", "program": "dft", "energy_above_hull_meV_per_atom": 72, "magnetic_order": "ferrimagnetic"}, "notes_on_the_results": {"notes": ["In the calculated order, spins are opposed in all of the Cr–Mn2 pairs at 2.46 Å and in none of the Mn1–Mn2 pairs at 2.56 Å. An element's sites are numbered as they come in the structure. The real crystal's pattern can be another.", "Spin–orbit coupling is added to the collinear state by second variation. In r²SCAN the spin moments within atomic spheres are Ti −0.60, Cr −2.07, Mn1 0.55, Mn2 2.31, B −0.18 μB. The magnetic atoms are taken to be those of Cr, Mn1 and Mn2.", "The easy axis is c. Spins at right angles to it, along a, cost 0.086 meV per magnetic atom more, so K = 0.73 MJ/m³, to within about 0.01 from the k-points and how they are summed.", "In meV per magnetic atom, the energy along a less that along c is made of +0.094 from spin–orbit coupling in second variation with smearing, −0.003 from removing the smearing and −0.004 from the dipolar fields between the atoms (without a sample's shape). Half the change in each element's spin–orbit energy is Ti +0.009, Cr +0.001, Mn +0.084, B +0.000. That splits what two elements cause together equally between them, and would add up to the first part if second order were exact.", "Orbital moments are means over a site's atoms, projected on orthogonalised (Löwdin) atomic orbitals, in second variation, and positive where parallel to the atom's spin.", "The dipolar part is summed over the spin density of the run without spin–orbit coupling. It leaves out each atom's field on itself, taking an atom to be all the points that lie nearest to it.", "In its projected form, r²SCAN sees the spin density only along the direction that is being tested, so a tilt of the spins away from that direction has no exchange field. Symmetry lets the spins cant when they lie along some of these directions. The projected form leaves out the energy of that canting, which can exceed the whole anisotropy, and reverse its sign.", "The finest k-mesh has 1,296 points. The directions' energies are summed on it by tetrahedra, which have no smearing but converge more slowly with the k-mesh. The density, the spin and orbital moments and the elements' shares have a Gaussian smearing of 0.1 eV. The PAW data and the cutoff, of 528 eV, are the defaults of the DFT code."]}, "run_times": {"this_property": ["r²SCAN single point (20 atoms, 162 k-points, spin-polarised): 29 s on 8 vCPUs (Intel Xeon).", "NumPy and SciPy, dipolar sum over the spin density: 13 s on 8 vCPUs (Intel Xeon).", "r²SCAN single point with force-theorem magnetic anisotropy, continued from the converged state (20 atoms, 162 k-points, 1,296-point k-mesh for the non-self-consistent bands, spin-polarised): 4.6 min on 8 vCPUs (Intel Xeon).", "Together these used 42 vCPU-minutes."]}}